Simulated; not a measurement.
{"formula": "SrAg5Al2", "space_group": "Immm", "property": "Bader charges", "method": {"name": "r²SCAN, with Bader's analysis of the density", "program": "our DFT code", "known_error": "In our tests on over 100 crystals, our DFT code's and VASP's mean charges of an element differed by 0.01 e in the median, and by about 0.3 e at most, in perchlorates, where our DFT code's match a calculation with all the electrons."}, "notes": ["Sites are numbered by element in the order of the structure's list, and are given only where an element's atoms differ by 0.05 e or more.", "A Bader charge is not an oxidation state: in a salt it's usually smaller, and in an alloy it also counts how the atoms share the space.", "Our own script averages the atoms' charges, and gives any maximum of the density on a bond between two like atoms of a non-metal or metalloid to those atoms.", "Electrons between the atoms, as in an electride, count as an atom's unless the density has a maximum there."], "values": {"mean_charges_e": {"Sr": 1.39, "Ag": -0.7, "Al": 1.04}, "charges_of_unlike_sites_e": {"Ag1": -0.54, "Ag2": -0.74}, "mean_basin_volumes_Å3": {"Sr": 20.1, "Ag": 23.7, "Al": 13.0}}, "structure": {"cell": {"a": 4.141, "b": 7.495, "c": 10.606}, "sites": [["Sr", "2a", 0, 0, 0], ["Ag", "2d", 0.5, 0, 0.5], ["Ag", "8l", 0, 0.19, 0.3544], ["Al", "4j", 0.5, 0, 0.2533]], "relaxed_in": "r²SCAN", "starting_structure": "a calculated one from the Alexandria database"}, "ground_state": {"method": "r²SCAN", "program": "our DFT code", "energy_above_hull_meV_per_atom": 96, "magnetic_order": "none"}, "run_times": {"this_property": ["Our DFT code, r²SCAN single point with Bader charges (8 atoms, 540 k-points): 35 s on 4 vCPUs (Intel Xeon)."]}}